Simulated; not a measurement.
{"formula": "Mg2V3O8", "space_group": "C2/m", "property": "Bader charges", "method": {"name": "r²SCAN+U (U = 1 eV on V), with Bader's analysis of the density", "program": "our DFT code", "known_error": "In our tests on over 100 crystals, our DFT code's and VASP's mean charges of an element differed by 0.01 e in the median, and by about 0.3 e at most, in perchlorates, where our DFT code's match a calculation with all the electrons."}, "notes": ["Sites are numbered by element in the order of the structure's list, and are given only where an element's atoms differ by 0.05 e or more.", "A Bader charge is not an oxidation state: in a salt it's usually smaller, and in an alloy it also counts how the atoms share the space.", "Our own script averages the atoms' charges, and gives any maximum of the density on a bond between two like atoms of a non-metal or metalloid to those atoms.", "The remaining notes are on the crystal's structure and ground state.", "r²SCAN+U can choose the wrong magnetic order, or give one to a crystal that really has none.", "A U can give moments to a compound with one d electron that really has none, as it does the metal SrVO₃, and VO₂, whose ions really pair."], "caution": "The crystal's structure or ground state is in some doubt; see the notes after the results.", "values": {"mean_charges_e": {"Mg": 1.78, "V": 2.19, "O": -1.27}, "charges_of_unlike_sites_e": {"O1": -1.24, "O2": -1.21, "O3": -1.3}, "mean_basin_volumes_Å3": {"Mg": 5.2, "V": 6.8, "O": 13.3}}, "structure": {"cell": {"a": 10.312, "b": 5.971, "c": 4.773, "beta": 110.72}, "sites": [["Mg", "4i", 0.2754, 0, 0.8456], ["V", "2a", 0, 0, 0], ["V", "4h", 0, 0.27, 0.5], ["O", "4i", 0.1065, 0, 0.4006], ["O", "4i", 0.3961, 0, 0.5834], ["O", "8j", 0.1165, 0.2238, 0.8932]], "relaxed_in": "r²SCAN+U (U = 1 eV on V)", "starting_structure": "a calculated one from the Alexandria database"}, "ground_state": {"method": "r²SCAN+U", "program": "our DFT code", "energy_above_hull_meV_per_atom": 55, "magnetic_order": "antiferromagnetic"}, "notes_on_the_results": {"notes": ["The remaining notes are on the crystal's structure and ground state.", "The crystal's relaxation began in space group P2 with 26 atoms in the primitive cell, and ended within 0.03 Å of the higher symmetry of space group C2/m.", "Another structure of this formula, one from the Materials Project in space group P31c, lies 12 meV per atom below the crystal.", "Relaxing the crystal in its magnetic order failed or led to another order, so its structure is not its own minimum."]}, "run_times": {"this_property": ["Our DFT code, r²SCAN+U single point with Bader charges (52 atoms, 90 k-points, spin-polarised): 1.7 min on 16 vCPUs (AMD EPYC)."]}}